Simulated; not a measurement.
{"formula": "VMnP2", "space_group": "Pmc2_1", "property": "a calculation that gave no result", "of": {"calculation": "magnetocrystalline anisotropy", "settings": {"functional": "r2SCAN", "self-consistent": false}}, "method": {"name": "magnetocrystalline anisotropy, for the crystal as relaxed in r²SCAN", "program": "dft"}, "notes": ["The remaining notes are on the crystal's structure and ground state.", "r²SCAN can give a metal moments that are too large, or that the real one lacks, and can choose the wrong order."], "caution": "The crystal's structure or ground state is in some doubt; see the notes after the results.", "structure": {"cell": {"a": 3.326, "b": 5.979, "c": 5.575}, "sites": [["V", "2a", 0, 0.0351, 0], ["Mn", "2b", 0.5, 0.4621, 0.0074], ["P", "2a", 0, 0.3332, 0.2884], ["P", "2b", 0.5, 0.1744, 0.7208]], "relaxed_in": "r²SCAN", "starting_structure": "a calculated one from the Materials Project"}, "ground_state": {"method": "r²SCAN", "program": "dft", "energy_above_hull_meV_per_atom": 20, "magnetic_order": "antiferromagnetic", "kind_of_order_is_decided_in_this_method": false}, "notes_on_the_results": {"notes": ["The anisotropy is not settled, since the spins' response to spin–orbit coupling comes out unstable. An unstable response may be the method's fault, or the calculated collinear order may be no minimum.", "The remaining notes are on the crystal's structure and ground state.", "The magnetic order is undecided, since the lowest states are too close to rank with confidence.", "In its magnetic order, a distortion shifts atoms by up to 0.02 Å, which is averaged out in the structure that is given."]}, "run_times": {"this_calculation": ["r²SCAN single point with force-theorem magnetic anisotropy, stopped by an error, 3 runs (16 atoms, 180 k-points, spin-polarised): 99 s to 2.7 min each on 16 vCPUs (AMD EPYC), summing to 6.2 min."]}}